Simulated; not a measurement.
{"formula": "NaLa4AuO8", "space_group": "Cmmm", "property": "relaxed structure and formation energy", "method": {"name": "r²SCAN", "program": "dft", "known_error": "On oxides and halides in our tests, it missed measured formation enthalpies by 0.07 eV per atom and volumes by 1% on average. Its competing phases and elements may have used any of our builds. Put on one zero, their energies agreed within 0.13 meV per atom in nine of ten, but about one magnetic run in fifty ended in another state."}, "notes": ["A learned potential took the relaxation's first steps, and DFT finished it. No distortion of lower symmetry was looked for, except any that an order of spins or orbitals brings, so the crystal may be unstable against one.", "The values with spin–orbit coupling rest on a further run, with no atom moved. All the others leave it out.", "The hull is built from a list of measured and predicted phases of these elements, in the same method. Most of those were relaxed by a learned potential and then loosely by DFT, which in a few left the potential's cell as it was.", "In our tests the cohesive energies of 22 transition metals missed by 0.4 eV per atom on average, and a compound carries its elements' errors in proportion.", "A label such as La1 counts that element's sites, in the structure's order.", "The formation energy is relative to bcc Na, double hcp La, fcc Au and O₂ molecules.", "Our list of phases has no other structure of this formula, so none was compared.", "In our tests on compounds of Rh, Ir, Pd, Pt or Au with oxygen or a halogen, the gap in r²SCAN was typically 30 to 50% narrower than HSE06's, which may itself be too wide."], "values": {"formation_energy_eV_per_atom": -2.94, "energy_above_hull_meV_per_atom": 0, "cohesive_energy_eV_per_atom": 6.01, "band_gap_eV": 2.46, "gap_is_direct": true, "least_direct_gap_eV": 2.46, "density_g_per_cm3": 7.08, "volume_Å3_per_atom": 15.15, "magnetic_order": "none", "formation_energy_with_spin_orbit_eV_per_atom": -2.948, "band_gap_with_spin_orbit_eV": 2.44, "least_direct_gap_with_spin_orbit_eV": 2.44, "dimensions_of_bonding": 3, "is_polar": false, "nearest_neighbours_Å": {"Au–O": 1.99, "Na–O": 2.15, "La–O": 2.41}, "neighbours": {"Na": "4 O at 2.15 Å [NaO₄ square]", "La1": "8 O (4 at 2.41 and 4 at 2.78 Å) [LaO₈ cube]", "La2": "8 O (4 at 2.41 and 4 at 2.79 Å) [LaO₈ cube]", "Au": "4 O at 1.99 Å [AuO₄ square]", "O1": "4 La at 2.41 Å", "O2": "1 Au at 1.99 Å, 1 Na at 2.15 Å and 4 La (2 at 2.78 and 2 at 2.79 Å)"}, "shortest_distances_of_other_pairs_Å": {"Na–La": 3.46, "La–Au": 3.46, "La–La": 3.69}, "lowest_mixture_of_other_formulas": [{"formula": "La3AuO6", "space_group": "P2/m", "share_of_atoms": 0.714, "formation_energy_eV_per_atom": -2.917, "structure_is_by_analogy": true}, {"formula": "NaLaO2", "space_group": "I4_1/amd", "share_of_atoms": 0.286, "formation_energy_eV_per_atom": -2.89, "structure_is_from": "the Materials Project"}], "energy_above_that_mixture_meV_per_atom": -30}, "structure": {"cell": {"a": 5.859, "b": 12.353, "c": 5.86}, "sites": [["Na", "2a", 0, 0, 0], ["La", "4i", 0, 0.3504, 0], ["La", "4j", 0, 0.1508, 0.5], ["Au", "2c", 0.5, 0, 0.5], ["O", "8m", 0.25, 0.25, 0.2483], ["O", "8o", 0.2598, 0, 0.2603]], "relaxed_in": "r²SCAN", "before_relaxation": {"source": "a guess, made by putting other elements into another crystal's structure, and relaxing or resizing it with learned potentials", "space_group": "Cmmm", "cell": {"a": 5.84, "b": 12.339, "c": 5.842}, "sites": [["Na", "2a", 0, 0, 0], ["La", "4i", 0, 0.351, 0], ["La", "4j", 0, 0.1503, 0.5], ["Au", "2c", 0.5, 0, 0.5], ["O", "8m", 0.25, 0.25, 0.2485], ["O", "8o", 0.2596, 0, 0.2598]]}}, "notes_on_the_results": {"notes": ["Through its 4 O, Na shares edges with 8 La, and corners with 4 Au. Through its 8 O, each La shares a face with 1 La, edges with 2 Na, 8 La and 2 Au, and corners with 4 La. Through its 4 O, Au shares edges with 8 La, and corners with 4 Na.", "The relaxed crystal is itself among the listed phases, one built by analogy with a form of LiLa₄AuO₈.", "No moments survive from a start with parallel spins.", "The band gap is direct, at the zone-boundary point k = (0.5, 0.5, 0.5). Here k is in the reciprocal axes of the conventional cell."]}, "run_times": {"relaxation_and_ground_state": ["The learned potential PET-MAD, first guess at the structure, which DFT may not use (14 atoms): 13 s on 4 vCPUs (AMD EPYC).", "r²SCAN single point, 3 runs (14 atoms): from 12 s (36 k-points) to 27 s (200 k-points) on 4 vCPUs (Intel Xeon), summing to 60 s.", "r²SCAN relaxation (14 atoms, 48 k-points, 5 steps): 21 s on 4 vCPUs (Intel Xeon).", "r²SCAN single point with band energies (14 atoms, 48 k-points, bands at 77 k-points): 18 s on 16 vCPUs (Intel Xeon).", "r²SCAN single point with band energies (14 atoms, 48 k-points, bands at 16 k-points): 18 s on 4 vCPUs (Intel Xeon).", "r²SCAN+SOC single point with band energies (14 atoms, 36 k-points, bands at 12 k-points): 22 s on 16 vCPUs (Intel Xeon).", "Together these used 18 vCPU-minutes."]}}